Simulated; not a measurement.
{"formula": "CoInSb", "space_group": "F-43m", "property": "magnetic moments under pressure", "method": {"name": "r²SCAN, from cells of slightly less and more volume with the shape and atoms relaxed, at 0 K", "program": "dft", "known_error": "In our tests of r²SCAN on three strongly magnetic metals, the net moment's fall with pressure was within 12% of the measured one in two of them, but three times too small in YFe₂, and in 29 crystals whose d ln m/d ln V was 1 or more, another meta-GGA found no magnetic order in half, and typically differed by a factor of two in the rest."}, "notes": ["The values leave out spin–orbit coupling.", "The remaining notes are on the crystal's structure and ground state.", "r²SCAN puts the magnetic metals Cr, Fe and Co too low in energy beside many of their compounds, so one that has been made can seem unstable, most of all where that element is among its competing phases."], "caution": "The crystal's structure or ground state is in some doubt; see the notes after the results.", "structure": {"cell": {"a": 6.166}, "sites": [["Co", "4a", 0, 0, 0], ["In", "4c", 0.25, 0.25, 0.25], ["Sb", "4d", 0.75, 0.75, 0.75]], "relaxed_in": "r²SCAN", "starting_structure": "a calculated one from the Alexandria database"}, "values": {"log_moment_slope_with_log_volume": 13.3, "hydrostatic_bulk_modulus_GPa": 73.0}, "ground_state": {"method": "r²SCAN", "program": "dft", "energy_above_hull_meV_per_atom": 196, "magnetic_order": "antiferromagnetic"}, "notes_on_the_results": {"notes": ["With 2% less and more volume (steps of 0.02 in ln V), and the shape and atoms relaxed, in the same magnetic order, the pressure changes by +1.53 and −1.39 GPa, which is a bulk modulus of 73.0 GPa.", "The integral of the spin density's size, which is 0.29 μB per atom, changes by −29.50% when squeezed and by +23.73% when stretched, so d ln m/d ln V is 13.31.", "The remaining notes are on the crystal's structure and ground state.", "Only some starts reach its moments, and DFT often gives such a metal moments that the real one lacks, so this one's may not be real."]}, "run_times": {"this_property": ["r²SCAN relaxation in a fixed cell, 6 runs (6 atoms, 720 k-points, spin-polarised, 1 step): 8 to 18 s each on 16 vCPUs, summing to 76 s."]}}